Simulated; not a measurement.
{"formula": "PdSbS", "space_group": "P2_13", "property": "Raman spectrum", "method": {"name": "harmonic modes at Γ, from force constants by perturbation theory in r²SCAN", "program": "The DFT code, with our own scripts for the modes and their symmetries", "known_error": "In our tests on 8 metals, half of 23 measured Raman lines were met within 2.1%, but three were 13 to 15% off."}, "notes": ["Only a few kinds of bond are examined in naming a mode's motion, so it may also stretch others.", "The lines' areas aren't calculated.", "The k-points can move a metal's low modes far: in our tests a denser mesh raised one by half in one metal, and made a large imaginary one real in another.", "The values leave out spin–orbit coupling."], "caution": "Some of these results are doubtful; see the notes after them.", "structure": {"cell": {"a": 6.244}, "sites": [["Pd", "4a", 0.0084, 0.0084, 0.0084], ["Sb", "4a", 0.3811, 0.3811, 0.3811], ["S", "4a", 0.6114, 0.6114, 0.6114]], "relaxed_in": "r²SCAN", "starting_structure": "a calculated one from the Materials Project"}, "values": {"lines_allowed_by_symmetry": 14, "strongest_line_cm-1": null, "strongest_line_percent_of_area": null, "strongest_line_efficiency_1e-9_per_cm_per_sr": null, "total_efficiency_1e-9_per_cm_per_sr": null, "lines": [{"frequency_cm-1": 81, "symmetry": "A", "kinetic_energy_and_motion": "Sb 69%, Pd 22%"}, {"frequency_cm-1": 85, "symmetry": "T", "kinetic_energy_and_motion": "Sb 48%, Pd 42%"}, {"frequency_cm-1": 88, "symmetry": "E", "kinetic_energy_and_motion": "Pd 50%, Sb 48%"}, {"frequency_cm-1": 116, "symmetry": "T", "kinetic_energy_and_motion": "Sb 53%, Pd 42%"}, {"frequency_cm-1": 153, "symmetry": "T", "kinetic_energy_and_motion": "Pd 74%, Sb 23%"}, {"frequency_cm-1": 156, "symmetry": "A", "kinetic_energy_and_motion": "Pd 78%, Sb 21%"}, {"frequency_cm-1": 168, "symmetry": "E", "kinetic_energy_and_motion": "Sb 50%, Pd 39%"}, {"frequency_cm-1": 171, "symmetry": "T", "kinetic_energy_and_motion": "Sb 49%, Pd 38%"}, {"frequency_cm-1": 189, "symmetry": "T", "kinetic_energy_and_motion": "Sb 58%, Pd 41%"}, {"frequency_cm-1": 211, "symmetry": "T", "kinetic_energy_and_motion": "S 75%, Pd 20%; stretches Pd–S"}, {"frequency_cm-1": 212, "symmetry": "E", "kinetic_energy_and_motion": "S 86%; stretches Pd–S"}, {"frequency_cm-1": 240, "symmetry": "T", "kinetic_energy_and_motion": "S 94%; stretches Pd–S"}, {"frequency_cm-1": 285, "symmetry": "A", "kinetic_energy_and_motion": "S 90%; stretches Sb–S"}, {"frequency_cm-1": 287, "symmetry": "T", "kinetic_energy_and_motion": "S 87%; stretches Sb–S"}], "optical_modes_by_where_symmetry_allows_them": {"Raman": "3A + 3E", "Raman and infrared": "8T"}}, "ground_state": {"method": "r²SCAN", "program": "dft", "energy_above_hull_meV_per_atom": 0, "magnetic_order": "none"}, "notes_on_the_results": {"notes": ["In r²SCAN the crystal has no gap, so any laser would be in resonance.", "A separate calculation of its harmonic spectrum, by frozen waves, found no imaginary mode at its own wavevectors."]}, "run_times": {"this_property": ["r²SCAN DFPT Γ-point phonons with their ground state (12 atoms, 432 k-points): 13 min on 16 vCPUs (AMD EPYC)."]}}